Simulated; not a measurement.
{"material": "amorphous Al₀.₈Ta₀.₂O₁.₀₃N₀.₄₄ on 4H-SiC", "family": "amorphous insulators on GaN and silicon carbide", "design": {"channel": "4H-SiC", "host": "Al", "guest": "Ta", "share": 0.2, "nitrogen": 0.3}, "what": "one periodic stack of amorphous Al₀.₈Ta₀.₂O₁.₀₃N₀.₄₄ and 4H-SiC(0001), with two interfaces", "formula": "Al36Ta9C120H24N23O54Si120", "method": "Quenched from the melt with the learned potential PET-MAD, and partly relaxed in r²SCAN with the channel's inner planes held. The barriers use this stack's line-up, HSE06 edges for the channel, and dielectric-dependent PBE0 edges for the vibrating glass. The channel is two mirrored halves, whose backs are capped with hydrogen and face each other across a gap.", "check_against_measurements": {"summary": "Barriers for holes were compared with 18 photoemission values from three groups, mostly of simple oxides on GaN. A change of insulator within one group's values was 0.63 eV off, against 1.03 eV for predicting no change, but among the metal oxides alone it was hardly better than predicting no change. Barriers for electrons failed the same check (1.6 eV off, no better than no change), and oxynitrides, the interface's own dipole and the other properties are unchecked.", "properties": {"barrier for holes": {"bar": "missed, with an error in a change of 0.63 eV, where 0.5 was allowed and predicting no change gives 1.03", "least_change_taken_as_resolved": "0.65 eV"}}, "failed": {"barrier for electrons": "an error in a change of 1.63 eV, against a bar of 0.50 and 1.60 for predicting no change"}}, "known_limit": "Against 12 measured cases on GaN and SiC, ten of this method's conduction edges were within about 0.8 eV, as often high as low. MgO's was about 3 eV too low, and that of an oxide of Al and Ti 1.5 eV too high. So a change in the barrier for electrons between insulators was no better than predicting none.", "caveats": ["By our own rule, a cell is partly crystallised if its cations' strongest Bragg peak is over half a perfect crystal's. Glassy ones have 0.15 to 0.4 of it, and some lie between.", "The hybrid's gaps of these glasses can miss those of real films by about 2 eV either way. Silica's is 9.9 eV against a measured 8.9 (Afanas'ev and Stesmans, 2000), and MgO's barriers on GaN are 2.3 eV for holes and 0.1 for electrons, against a measured 1.2 and 2.8 (Supardan and colleagues, 2019)."], "against_photoemission": "This very pair wasn't compared. In the check's Al₂O₃ on 4H-SiC, the insulator's conduction edge over the channel's valence edge is 0.82 eV below one group's measured value, and the barrier for holes is 0.71 eV above one group's measured value. Nitrogen moves the valence edge, and this design may miss by another amount.", "quench_ps": 13.8, "partly_crystallised": false, "strongest_bragg_peak_of_the_cations": 0.199, "barriers_ev": {"electrons": 0.333, "holes": 1.637}, "r2scan_gap_at_one_k_point_ev": 2.115, "largest_force_left_ev_angstrom": 0.135, "structure_from_learned_potential": {"lattice_angstrom": [[9.228, 5.328, 0.0], [-9.228, 5.328, 0.0], [0.0, 0.0, 45.41]], "sites_fractional": [["Si", 0.0016, 0.5045, 0.6043], ["Si", 0.1678, 0.8387, 0.6035], ["Si", 0.0017, 0.0013, 0.6051], ["Si", 0.1686, 0.3344, 0.6049], ["Si", 0.3294, 0.6688, 0.602], ["Si", 0.3394, 0.1708, 0.6041], ["Si", 0.5021, 0.5036, 0.6049], ["Si", 0.6633, 0.8346, 0.6025], ["Si", 0.4994, 0.0028, 0.6027], ["Si", 0.6717, 0.3387, 0.6031], ["Si", 0.8358, 0.6727, 0.6048], ["Si", 0.8329, 0.1674, 0.6038], ["C", 0.165, 0.6693, 0.5894], ["C", 0.3348, 0.0033, 0.5894], ["C", 0.1696, 0.1683, 0.5908], ["C", 0.3345, 0.5026, 0.5902], ["C", 0.4975, 0.8355, 0.5889], ["C", 0.5034, 0.338, 0.5901], ["C", 0.6675, 0.6697, 0.5901], ["C", 0.8338, 0.0009, 0.5901], ["C", 0.6666, 0.1691, 0.5896], ["C", 0.8363, 0.5046, 0.59], ["C", 0.0009, 0.8359, 0.5896], ["C", 0.0008, 0.3359, 0.5911], ["Si", 0.1658, 0.6668, 0.5479], ["Si", 0.3334, 0.0006, 0.5479], ["Si", 0.1672, 0.1667, 0.5488], ["Si", 0.3336, 0.5001, 0.5484], ["Si", 0.4995, 0.8337, 0.5476], ["Si", 0.5004, 0.3343, 0.5484], ["Si", 0.667, 0.6671, 0.5484], ["Si", 0.8337, 0.9999, 0.5484], ["Si", 0.6665, 0.1671, 0.548], ["Si", 0.834, 0.5011, 0.5483], ["Si", 0.9998, 0.8337, 0.5484], ["Si", 0.0001, 0.3339, 0.5487], ["C", 0.1667, 0.5, 0.5343], ["C", 0.3333, 0.8333, 0.5343], ["C", 0.1667, 1.0, 0.5343], ["C", 0.3333, 0.3333, 0.5343], ["C", 0.5, 0.6667, 0.5343], ["C", 0.5, 0.1667, 0.5343], ["C", 0.6667, 0.5, 0.5343], ["C", 0.8333, 0.8333, 0.5343], ["C", 0.6667, 1.0, 0.5343], ["C", 0.8333, 0.3333, 0.5343], ["C", 0.0, 0.6667, 0.5343], ["C", 0.0, 0.1667, 0.5343], ["Si", 0.1667, 0.5, 0.4926], ["Si", 0.3333, 0.8333, 0.4926], ["Si", 0.1667, 1.0, 0.4926], ["Si", 0.3333, 0.3333, 0.4926], ["Si", 0.5, 0.6667, 0.4926], ["Si", 0.5, 0.1667, 0.4926], ["Si", 0.6667, 0.5, 0.4926], ["Si", 0.8333, 0.8333, 0.4926], ["Si", 0.6667, 1.0, 0.4926], ["Si", 0.8333, 0.3333, 0.4926], ["Si", 0.0, 0.6667, 0.4926], ["Si", 0.0, 0.1667, 0.4926], ["C", 0.1667, 0.6667, 0.4787], ["C", 0.3333, 0.0, 0.4787], ["C", 0.1667, 0.1667, 0.4787], ["C", 0.3333, 0.5, 0.4787], ["C", 0.5, 0.8333, 0.4787], ["C", 0.5, 0.3333, 0.4787], ["C", 0.6667, 0.6667, 0.4787], ["C", 0.8333, 0.0, 0.4787], ["C", 0.6667, 0.1667, 0.4787], ["C", 0.8333, 0.5, 0.4787], ["C", 0.0, 0.8333, 0.4787], ["C", 0.0, 0.3333, 0.4787], ["Si", 0.1667, 0.6667, 0.4371], ["Si", 0.3333, 0.0, 0.4371], ["Si", 0.1667, 0.1667, 0.4371], ["Si", 0.3333, 0.5, 0.4371], ["Si", 0.5, 0.8333, 0.4371], ["Si", 0.5, 0.3333, 0.4371], ["Si", 0.6667, 0.6667, 0.4371], ["Si", 0.8333, 0.0, 0.4371], ["Si", 0.6667, 0.1667, 0.4371], ["Si", 0.8333, 0.5, 0.4371], ["Si", 0.0, 0.8333, 0.4371], ["Si", 0.0, 0.3333, 0.4371], ["C", 1.0, 0.5, 0.4234], ["C", 0.1667, 0.8333, 0.4234], ["C", 0.0, 0.0, 0.4234], ["C", 0.1667, 0.3333, 0.4234], ["C", 0.3333, 0.6667, 0.4234], ["C", 0.3333, 0.1667, 0.4234], ["C", 0.5, 0.5, 0.4234], ["C", 0.6667, 0.8333, 0.4234], ["C", 0.5, 1.0, 0.4234], ["C", 0.6667, 0.3333, 0.4234], ["C", 0.8333, 0.6667, 0.4234], ["C", 0.8333, 0.1667, 0.4234], ["Si", 1.0, 0.5, 0.3817], ["Si", 0.1667, 0.8333, 0.3817], ["Si", 0.0, 0.0, 0.3817], ["Si", 0.1667, 0.3333, 0.3817], ["Si", 0.3333, 0.6667, 0.3817], ["Si", 0.3333, 0.1667, 0.3817], ["Si", 0.5, 0.5, 0.3817], ["Si", 0.6667, 0.8333, 0.3817], ["Si", 0.5, 1.0, 0.3817], ["Si", 0.6667, 0.3333, 0.3817], ["Si", 0.8333, 0.6667, 0.3817], ["Si", 0.8333, 0.1667, 0.3817], ["C", 0.1667, 0.6667, 0.3678], ["C", 0.3333, 0.0, 0.3678], ["C", 0.1667, 0.1667, 0.3678], ["C", 0.3333, 0.5, 0.3678], ["C", 0.5, 0.8333, 0.3678], ["C", 0.5, 0.3333, 0.3678], ["C", 0.6667, 0.6667, 0.3678], ["C", 0.8333, 0.0, 0.3678], ["C", 0.6667, 0.1667, 0.3678], ["C", 0.8333, 0.5, 0.3678], ["C", 0.0, 0.8333, 0.3678], ["C", 0.0, 0.3333, 0.3678], ["H", 0.1667, 0.6667, 0.3442], ["H", 0.3333, 0.0, 0.3442], ["H", 0.1667, 0.1667, 0.3442], ["H", 0.3333, 0.5, 0.3442], ["H", 0.5, 0.8333, 0.3442], ["H", 0.5, 0.3333, 0.3442], ["H", 0.6667, 0.6667, 0.3442], ["H", 0.8333, 0.0, 0.3442], ["H", 0.6667, 0.1667, 0.3442], ["H", 0.8333, 0.5, 0.3442], ["H", 0.0, 0.8333, 0.3442], ["H", 0.0, 0.3333, 0.3442], ["Si", 0.0007, 0.4985, 0.0007], ["Si", 0.1688, 0.8362, 0.9991], ["Si", 0.0002, 0.9956, 0.9993], ["Si", 0.1675, 0.3312, 0.0007], ["Si", 0.3355, 0.6611, 0.9994], ["Si", 0.3327, 0.1658, 0.9992], ["Si", 0.507, 0.5015, 0.0008], ["Si", 0.667, 0.831, 0.9993], ["Si", 0.4992, 0.9955, 0.9997], ["Si", 0.6682, 0.331, 0.0004], ["Si", 0.8367, 0.6676, 0.9999], ["Si", 0.8313, 0.1657, 0.0009], ["C", 0.1692, 0.6665, 0.0123], ["C", 0.335, 0.0012, 0.0134], ["C", 0.166, 0.1638, 0.0136], ["C", 0.3365, 0.4975, 0.0141], ["C", 0.4988, 0.829, 0.0137], ["C", 0.5013, 0.3317, 0.0131], ["C", 0.6691, 0.6671, 0.0148], ["C", 0.8344, 0.9995, 0.0131], ["C", 0.6649, 0.1646, 0.0143], ["C", 0.8347, 0.4979, 0.0138], ["C", 0.0028, 0.833, 0.0144], ["C", 0.0007, 0.3324, 0.0141], ["Si", 0.1673, 0.6671, 0.055], ["Si", 0.3335, 0.0004, 0.0551], ["Si", 0.1663, 0.1657, 0.0553], ["Si", 0.3344, 0.5001, 0.0556], ["Si", 0.4996, 0.8321, 0.0552], ["Si", 0.5001, 0.3329, 0.0553], ["Si", 0.667, 0.6671, 0.0556], ["Si", 0.8335, 0.9996, 0.055], ["Si", 0.666, 0.1663, 0.0556], ["Si", 0.8336, 0.4997, 0.0554], ["Si", 0.0005, 0.8335, 0.0554], ["Si", 0.9999, 0.3331, 0.0556], ["C", 0.1667, 0.5, 0.0692], ["C", 0.3333, 0.8333, 0.0692], ["C", 0.1667, 1.0, 0.0692], ["C", 0.3333, 0.3333, 0.0692], ["C", 0.5, 0.6667, 0.0692], ["C", 0.5, 0.1667, 0.0692], ["C", 0.6667, 0.5, 0.0692], ["C", 0.8333, 0.8333, 0.0692], ["C", 0.6667, 1.0, 0.0692], ["C", 0.8333, 0.3333, 0.0692], ["C", 0.0, 0.6667, 0.0692], ["C", 0.0, 0.1667, 0.0692], ["Si", 0.1667, 0.5, 0.1109], ["Si", 0.3333, 0.8333, 0.1109], ["Si", 0.1667, 1.0, 0.1109], ["Si", 0.3333, 0.3333, 0.1109], ["Si", 0.5, 0.6667, 0.1109], ["Si", 0.5, 0.1667, 0.1109], ["Si", 0.6667, 0.5, 0.1109], ["Si", 0.8333, 0.8333, 0.1109], ["Si", 0.6667, 1.0, 0.1109], ["Si", 0.8333, 0.3333, 0.1109], ["Si", 0.0, 0.6667, 0.1109], ["Si", 0.0, 0.1667, 0.1109], ["C", 0.1667, 0.6667, 0.1248], ["C", 0.3333, 0.0, 0.1248], ["C", 0.1667, 0.1667, 0.1248], ["C", 0.3333, 0.5, 0.1248], ["C", 0.5, 0.8333, 0.1248], ["C", 0.5, 0.3333, 0.1248], ["C", 0.6667, 0.6667, 0.1248], ["C", 0.8333, 0.0, 0.1248], ["C", 0.6667, 0.1667, 0.1248], ["C", 0.8333, 0.5, 0.1248], ["C", 0.0, 0.8333, 0.1248], ["C", 0.0, 0.3333, 0.1248], ["Si", 0.1667, 0.6667, 0.1664], ["Si", 0.3333, 0.0, 0.1664], ["Si", 0.1667, 0.1667, 0.1664], ["Si", 0.3333, 0.5, 0.1664], ["Si", 0.5, 0.8333, 0.1664], ["Si", 0.5, 0.3333, 0.1664], ["Si", 0.6667, 0.6667, 0.1664], ["Si", 0.8333, 0.0, 0.1664], ["Si", 0.6667, 0.1667, 0.1664], ["Si", 0.8333, 0.5, 0.1664], ["Si", 0.0, 0.8333, 0.1664], ["Si", 0.0, 0.3333, 0.1664], ["C", 1.0, 0.5, 0.1801], ["C", 0.1667, 0.8333, 0.1801], ["C", 0.0, 0.0, 0.1801], ["C", 0.1667, 0.3333, 0.1801], ["C", 0.3333, 0.6667, 0.1801], ["C", 0.3333, 0.1667, 0.1801], ["C", 0.5, 0.5, 0.1801], ["C", 0.6667, 0.8333, 0.1801], ["C", 0.5, 1.0, 0.1801], ["C", 0.6667, 0.3333, 0.1801], ["C", 0.8333, 0.6667, 0.1801], ["C", 0.8333, 0.1667, 0.1801], ["Si", 1.0, 0.5, 0.2218], ["Si", 0.1667, 0.8333, 0.2218], ["Si", 0.0, 0.0, 0.2218], ["Si", 0.1667, 0.3333, 0.2218], ["Si", 0.3333, 0.6667, 0.2218], ["Si", 0.3333, 0.1667, 0.2218], ["Si", 0.5, 0.5, 0.2218], ["Si", 0.6667, 0.8333, 0.2218], ["Si", 0.5, 1.0, 0.2218], ["Si", 0.6667, 0.3333, 0.2218], ["Si", 0.8333, 0.6667, 0.2218], ["Si", 0.8333, 0.1667, 0.2218], ["C", 0.1667, 0.6667, 0.2357], ["C", 0.3333, 0.0, 0.2357], ["C", 0.1667, 0.1667, 0.2357], ["C", 0.3333, 0.5, 0.2357], ["C", 0.5, 0.8333, 0.2357], ["C", 0.5, 0.3333, 0.2357], ["C", 0.6667, 0.6667, 0.2357], ["C", 0.8333, 0.0, 0.2357], ["C", 0.6667, 0.1667, 0.2357], ["C", 0.8333, 0.5, 0.2357], ["C", 0.0, 0.8333, 0.2357], ["C", 0.0, 0.3333, 0.2357], ["H", 0.1667, 0.6667, 0.2592], ["H", 0.3333, 0.0, 0.2592], ["H", 0.1667, 0.1667, 0.2592], ["H", 0.3333, 0.5, 0.2592], ["H", 0.5, 0.8333, 0.2592], ["H", 0.5, 0.3333, 0.2592], ["H", 0.6667, 0.6667, 0.2592], ["H", 0.8333, 0.0, 0.2592], ["H", 0.6667, 0.1667, 0.2592], ["H", 0.8333, 0.5, 0.2592], ["H", 0.0, 0.8333, 0.2592], ["H", 0.0, 0.3333, 0.2592], ["N", 0.1598, 0.9508, 0.6957], ["Al", 0.0142, 0.8549, 0.6609], ["N", 0.4706, 0.6079, 0.865], ["O", 0.1132, 0.9429, 0.8389], ["O", 0.3643, 0.2761, 0.8583], ["O", 0.9818, 0.05, 0.797], ["O", 0.34, 0.0376, 0.9094], ["O", 0.0062, 0.6576, 0.6857], ["N", 0.5954, 0.7091, 0.6903], ["O", 0.3661, 0.4356, 0.9174], ["O", 0.4089, 0.9745, 0.8568], ["N", 0.6455, 0.1176, 0.9127], ["N", 0.497, 0.7207, 0.8005], ["Al", 0.5017, 0.651, 0.9432], ["Ta", 0.5889, 0.6575, 0.83], ["Al", 0.2815, 0.5977, 0.8723], ["O", 0.4052, 0.1517, 0.8091], ["O", 0.6329, 0.8321, 0.6389], ["Al", 0.821, 0.5905, 0.8201], ["O", 0.4595, 0.1529, 0.6872], ["N", 0.1755, 0.3404, 0.9633], ["Al", 0.5978, 0.947, 0.9388], ["O", 0.2085, 0.5981, 0.9069], ["O", 0.6849, 0.3538, 0.6398], ["Al", 0.4351, 0.5891, 0.7141], ["Al", 0.3419, 0.0476, 0.7746], ["Al", 0.8514, 0.5222, 0.6628], ["Ta", 0.3125, 0.7209, 0.8039], ["Ta", 0.6587, 0.7794, 0.8914], ["N", 0.5134, 0.787, 0.9134], ["O", 0.3093, 0.53, 0.6858], ["Al", 0.7824, 0.3968, 0.8722], ["Al", 0.8692, 0.649, 0.8978], ["O", 0.8435, 0.7613, 0.8052], ["Al", 0.5023, 0.3027, 0.8348], ["O", 0.1294, 0.7153, 0.7395], ["O", 0.2688, 0.2604, 0.6963], ["Al", 0.6631, 0.5192, 0.726], ["O", 0.0249, 0.318, 0.6941], ["Al", 0.1661, 0.6888, 0.6619], ["N", 0.8424, 0.6783, 0.643], ["Al", 0.9785, 0.261, 0.7286], ["O", 0.8142, 0.1747, 0.9652], ["Al", 0.9819, 0.1229, 0.9037], ["O", 0.9962, 0.9783, 0.963], ["O", 0.0663, 0.3554, 0.8145], ["Ta", 0.9488, 0.9555, 0.8323], ["Al", 0.0915, 0.3878, 0.7775], ["N", 0.6936, 0.6489, 0.9136], ["Al", 0.1796, 0.3433, 0.6775], ["N", 0.9211, 0.373, 0.8577], ["Al", 0.297, 0.9896, 0.8325], ["Ta", 0.7617, 0.8879, 0.7108], ["O", 0.9838, 0.1142, 0.8623], ["Al", 0.4948, 0.0942, 0.8857], ["O", 0.1795, 0.8556, 0.9636], ["O", 0.1727, 0.3333, 0.6399], ["O", 0.846, 0.5876, 0.8602], ["O", 0.9578, 0.3875, 0.7525], ["Al", 0.3151, 0.8115, 0.726], ["O", 0.0104, 0.4914, 0.9632], ["O", 0.828, 0.9536, 0.9121], ["O", 0.2135, 0.5747, 0.7773], ["Al", 0.6771, 0.6237, 0.6659], ["Al", 0.3614, 0.408, 0.8783], ["O", 0.7147, 0.8092, 0.7521], ["Al", 0.3446, 0.9863, 0.6627], ["O", 0.3719, 0.1714, 0.64], ["O", 0.5206, 0.5052, 0.9636], ["N", 0.8412, 0.6153, 0.7435], ["O", 0.8111, 0.1499, 0.6391], ["O", 0.6008, 0.2652, 0.8633], ["Al", 0.9719, 0.5629, 0.7596], ["N", 0.5085, 0.5115, 0.643], ["O", 0.1468, 0.1428, 0.9173], ["Al", 0.4495, 0.6415, 0.6586], ["O", 0.3219, 0.1714, 0.9627], ["Al", 0.5284, 0.6837, 0.7623], ["O", 0.3847, 0.9926, 0.7412], ["N", 0.0071, 0.8243, 0.9113], ["N", 0.6626, 0.8261, 0.9615], ["O", 0.9772, 0.2881, 0.9175], ["Al", 0.6978, 0.5124, 0.9437], ["Al", 0.6651, 0.0032, 0.6549], ["Ta", 0.1419, 0.4706, 0.9388], ["O", 0.197, 0.4011, 0.8701], ["O", 0.3189, 0.6708, 0.6389], ["N", 0.6164, 0.4937, 0.8214], ["O", 0.5017, 0.9881, 0.9645], ["Al", 0.0153, 0.7734, 0.7189], ["O", 0.6993, 0.0025, 0.6921], ["Al", 0.8477, 0.762, 0.766], ["O", 0.248, 0.1226, 0.756], ["Ta", 0.7868, 0.2789, 0.9325], ["O", 0.9049, 0.0691, 0.733], ["N", 0.8325, 0.6686, 0.9635], ["Ta", 0.169, 0.9666, 0.9308], ["Al", 0.5272, 0.3199, 0.6626], ["O", 0.0027, 0.9907, 0.6406], ["O", 0.3335, 0.6338, 0.9624], ["N", 0.6755, 0.4706, 0.6878], ["Al", 0.022, 0.499, 0.8283], ["O", 0.2901, 0.8906, 0.7982], ["N", 0.2188, 0.6464, 0.8393], ["Al", 0.8402, 0.8273, 0.9436], ["O", 0.3179, 0.8189, 0.6866], ["O", 0.6767, 0.343, 0.9632], ["Al", 0.0541, 0.0815, 0.7589], ["O", 0.8885, 0.8336, 0.6939], ["Ta", 0.2981, 0.1175, 0.7131], ["Al", 0.0322, 0.295, 0.8514], ["O", 0.0055, 0.8962, 0.7502], ["N", 0.9518, 0.5646, 0.8001], ["O", 0.5025, 0.0005, 0.6405], ["N", 0.7981, 0.4542, 0.9128], ["N", 0.1764, 0.848, 0.6414], ["O", 0.4211, 0.7265, 0.7368], ["N", 0.7491, 0.8287, 0.85], ["Al", 0.2786, 0.2834, 0.941], ["O", 0.0064, 0.5244, 0.6413], ["O", 0.116, 0.273, 0.7551], ["N", 0.5082, 0.5232, 0.7426]]}, "structure_after_r2scan": {"lattice_angstrom": [[9.228, 5.328, 0.0], [-9.228, 5.328, 0.0], [0.0, 0.0, 45.41]], "sites_fractional": [["Si", 0.0007, 0.5034, 0.604], ["Si", 0.167, 0.8378, 0.6034], ["Si", 0.0008, 0.0004, 0.6048], ["Si", 0.1673, 0.3334, 0.6047], ["Si", 0.3288, 0.6678, 0.602], ["Si", 0.3386, 0.1698, 0.6037], ["Si", 0.5007, 0.502, 0.6046], ["Si", 0.6635, 0.8342, 0.6023], ["Si", 0.4988, 0.0017, 0.6024], ["Si", 0.6707, 0.3373, 0.6028], ["Si", 0.8344, 0.6714, 0.6044], ["Si", 0.832, 0.1662, 0.6037], ["C", 0.1647, 0.6687, 0.5894], ["C", 0.3341, 0.0022, 0.5893], ["C", 0.1688, 0.1677, 0.5908], ["C", 0.3333, 0.5016, 0.5901], ["C", 0.4972, 0.8346, 0.5889], ["C", 0.5026, 0.337, 0.5899], ["C", 0.6666, 0.6687, 0.59], ["C", 0.8338, 0.0006, 0.59], ["C", 0.6661, 0.1684, 0.5895], ["C", 0.8354, 0.5036, 0.5899], ["C", 0.0001, 0.835, 0.5895], ["C", 0.9999, 0.335, 0.5911], ["Si", 0.1658, 0.6667, 0.5479], ["Si", 0.3333, 0.0003, 0.5479], ["Si", 0.167, 0.1665, 0.5487], ["Si", 0.3335, 0.5, 0.5484], ["Si", 0.4993, 0.8335, 0.5476], ["Si", 0.5003, 0.3341, 0.5482], ["Si", 0.6668, 0.667, 0.5483], ["Si", 0.8338, 0.9998, 0.5483], ["Si", 0.6663, 0.1669, 0.548], ["Si", 0.834, 0.5009, 0.5482], ["Si", 0.9997, 0.8334, 0.5483], ["Si", 0.9999, 0.3336, 0.5487], ["C", 0.1667, 0.5, 0.5343], ["C", 0.3333, 0.8333, 0.5343], ["C", 0.1667, 1.0, 0.5343], ["C", 0.3333, 0.3333, 0.5343], ["C", 0.5, 0.6667, 0.5343], ["C", 0.5, 0.1667, 0.5343], ["C", 0.6667, 0.5, 0.5343], ["C", 0.8333, 0.8333, 0.5343], ["C", 0.6667, 1.0, 0.5343], ["C", 0.8333, 0.3333, 0.5343], ["C", 0.0, 0.6667, 0.5343], ["C", 0.0, 0.1667, 0.5343], ["Si", 0.1667, 0.5, 0.4926], ["Si", 0.3333, 0.8333, 0.4926], ["Si", 0.1667, 1.0, 0.4926], ["Si", 0.3333, 0.3333, 0.4926], ["Si", 0.5, 0.6667, 0.4926], ["Si", 0.5, 0.1667, 0.4926], ["Si", 0.6667, 0.5, 0.4926], ["Si", 0.8333, 0.8333, 0.4926], ["Si", 0.6667, 1.0, 0.4926], ["Si", 0.8333, 0.3333, 0.4926], ["Si", 0.0, 0.6667, 0.4926], ["Si", 0.0, 0.1667, 0.4926], ["C", 0.1667, 0.6667, 0.4787], ["C", 0.3333, 0.0, 0.4787], ["C", 0.1667, 0.1667, 0.4787], ["C", 0.3333, 0.5, 0.4787], ["C", 0.5, 0.8333, 0.4787], ["C", 0.5, 0.3333, 0.4787], ["C", 0.6667, 0.6667, 0.4787], ["C", 0.8333, 0.0, 0.4787], ["C", 0.6667, 0.1667, 0.4787], ["C", 0.8333, 0.5, 0.4787], ["C", 0.0, 0.8333, 0.4787], ["C", 0.0, 0.3333, 0.4787], ["Si", 0.1667, 0.6667, 0.4371], ["Si", 0.3333, 0.0, 0.4371], ["Si", 0.1667, 0.1667, 0.4371], ["Si", 0.3333, 0.5, 0.4371], ["Si", 0.5, 0.8333, 0.4371], ["Si", 0.5, 0.3333, 0.4371], ["Si", 0.6667, 0.6667, 0.4371], ["Si", 0.8333, 0.0, 0.4371], ["Si", 0.6667, 0.1667, 0.4371], ["Si", 0.8333, 0.5, 0.4371], ["Si", 0.0, 0.8333, 0.4371], ["Si", 0.0, 0.3333, 0.4371], ["C", 1.0, 0.5, 0.4234], ["C", 0.1667, 0.8333, 0.4234], ["C", 0.0, 0.0, 0.4234], ["C", 0.1667, 0.3333, 0.4234], ["C", 0.3333, 0.6667, 0.4234], ["C", 0.3333, 0.1667, 0.4234], ["C", 0.5, 0.5, 0.4234], ["C", 0.6667, 0.8333, 0.4234], ["C", 0.5, 1.0, 0.4234], ["C", 0.6667, 0.3333, 0.4234], ["C", 0.8333, 0.6667, 0.4234], ["C", 0.8333, 0.1667, 0.4234], ["Si", 1.0, 0.5, 0.3817], ["Si", 0.1667, 0.8333, 0.3817], ["Si", 0.0, 0.0, 0.3817], ["Si", 0.1667, 0.3333, 0.3817], ["Si", 0.3333, 0.6667, 0.3817], ["Si", 0.3333, 0.1667, 0.3817], ["Si", 0.5, 0.5, 0.3817], ["Si", 0.6667, 0.8333, 0.3817], ["Si", 0.5, 1.0, 0.3817], ["Si", 0.6667, 0.3333, 0.3817], ["Si", 0.8333, 0.6667, 0.3817], ["Si", 0.8333, 0.1667, 0.3817], ["C", 0.1667, 0.6667, 0.3678], ["C", 0.3333, 0.0, 0.3678], ["C", 0.1667, 0.1667, 0.3678], ["C", 0.3333, 0.5, 0.3678], ["C", 0.5, 0.8333, 0.3678], ["C", 0.5, 0.3333, 0.3678], ["C", 0.6667, 0.6667, 0.3678], ["C", 0.8333, 0.0, 0.3678], ["C", 0.6667, 0.1667, 0.3678], ["C", 0.8333, 0.5, 0.3678], ["C", 0.0, 0.8333, 0.3678], ["C", 0.0, 0.3333, 0.3678], ["H", 0.1667, 0.6667, 0.3442], ["H", 0.3333, 0.0, 0.3442], ["H", 0.1667, 0.1667, 0.3442], ["H", 0.3333, 0.5, 0.3442], ["H", 0.5, 0.8333, 0.3442], ["H", 0.5, 0.3333, 0.3442], ["H", 0.6667, 0.6667, 0.3442], ["H", 0.8333, 0.0, 0.3442], ["H", 0.6667, 0.1667, 0.3442], ["H", 0.8333, 0.5, 0.3442], ["H", 0.0, 0.8333, 0.3442], ["H", 0.0, 0.3333, 0.3442], ["Si", 0.9993, 0.4979, 0.0009], ["Si", 0.1673, 0.8354, 0.9991], ["Si", 0.9989, 0.9946, 0.9994], ["Si", 0.1659, 0.3302, 0.0006], ["Si", 0.3335, 0.6607, 0.9998], ["Si", 0.3315, 0.1652, 0.9992], ["Si", 0.5053, 0.5007, 0.0008], ["Si", 0.6656, 0.8306, 0.9994], ["Si", 0.4977, 0.9948, 0.9997], ["Si", 0.6667, 0.3303, 0.0004], ["Si", 0.835, 0.6663, 0.9997], ["Si", 0.8298, 0.1651, 0.0008], ["C", 0.1678, 0.6661, 0.0122], ["C", 0.3339, 0.0004, 0.0132], ["C", 0.1647, 0.163, 0.0134], ["C", 0.335, 0.4969, 0.014], ["C", 0.4976, 0.8286, 0.0137], ["C", 0.5, 0.3312, 0.013], ["C", 0.6679, 0.6664, 0.0147], ["C", 0.8335, 0.9992, 0.0129], ["C", 0.6635, 0.1637, 0.0142], ["C", 0.8334, 0.4973, 0.0137], ["C", 0.0013, 0.8319, 0.0142], ["C", 0.9993, 0.3316, 0.014], ["Si", 0.1671, 0.667, 0.055], ["Si", 0.3333, 0.0004, 0.055], ["Si", 0.1659, 0.1654, 0.0552], ["Si", 0.3342, 0.4999, 0.0555], ["Si", 0.4993, 0.8319, 0.0552], ["Si", 0.4999, 0.3327, 0.0553], ["Si", 0.6667, 0.667, 0.0555], ["Si", 0.8334, 0.9995, 0.055], ["Si", 0.6657, 0.1662, 0.0555], ["Si", 0.8334, 0.4995, 0.0554], ["Si", 0.0002, 0.8332, 0.0553], ["Si", 0.9996, 0.3328, 0.0556], ["C", 0.1667, 0.5, 0.0692], ["C", 0.3333, 0.8333, 0.0692], ["C", 0.1667, 1.0, 0.0692], ["C", 0.3333, 0.3333, 0.0692], ["C", 0.5, 0.6667, 0.0692], ["C", 0.5, 0.1667, 0.0692], ["C", 0.6667, 0.5, 0.0692], ["C", 0.8333, 0.8333, 0.0692], ["C", 0.6667, 1.0, 0.0692], ["C", 0.8333, 0.3333, 0.0692], ["C", 0.0, 0.6667, 0.0692], ["C", 0.0, 0.1667, 0.0692], ["Si", 0.1667, 0.5, 0.1109], ["Si", 0.3333, 0.8333, 0.1109], ["Si", 0.1667, 1.0, 0.1109], ["Si", 0.3333, 0.3333, 0.1109], ["Si", 0.5, 0.6667, 0.1109], ["Si", 0.5, 0.1667, 0.1109], ["Si", 0.6667, 0.5, 0.1109], ["Si", 0.8333, 0.8333, 0.1109], ["Si", 0.6667, 1.0, 0.1109], ["Si", 0.8333, 0.3333, 0.1109], ["Si", 0.0, 0.6667, 0.1109], ["Si", 0.0, 0.1667, 0.1109], ["C", 0.1667, 0.6667, 0.1248], ["C", 0.3333, 0.0, 0.1248], ["C", 0.1667, 0.1667, 0.1248], ["C", 0.3333, 0.5, 0.1248], ["C", 0.5, 0.8333, 0.1248], ["C", 0.5, 0.3333, 0.1248], ["C", 0.6667, 0.6667, 0.1248], ["C", 0.8333, 0.0, 0.1248], ["C", 0.6667, 0.1667, 0.1248], ["C", 0.8333, 0.5, 0.1248], ["C", 0.0, 0.8333, 0.1248], ["C", 0.0, 0.3333, 0.1248], ["Si", 0.1667, 0.6667, 0.1664], ["Si", 0.3333, 0.0, 0.1664], ["Si", 0.1667, 0.1667, 0.1664], ["Si", 0.3333, 0.5, 0.1664], ["Si", 0.5, 0.8333, 0.1664], ["Si", 0.5, 0.3333, 0.1664], ["Si", 0.6667, 0.6667, 0.1664], ["Si", 0.8333, 0.0, 0.1664], ["Si", 0.6667, 0.1667, 0.1664], ["Si", 0.8333, 0.5, 0.1664], ["Si", 0.0, 0.8333, 0.1664], ["Si", 0.0, 0.3333, 0.1664], ["C", 1.0, 0.5, 0.1801], ["C", 0.1667, 0.8333, 0.1801], ["C", 0.0, 0.0, 0.1801], ["C", 0.1667, 0.3333, 0.1801], ["C", 0.3333, 0.6667, 0.1801], ["C", 0.3333, 0.1667, 0.1801], ["C", 0.5, 0.5, 0.1801], ["C", 0.6667, 0.8333, 0.1801], ["C", 0.5, 1.0, 0.1801], ["C", 0.6667, 0.3333, 0.1801], ["C", 0.8333, 0.6667, 0.1801], ["C", 0.8333, 0.1667, 0.1801], ["Si", 1.0, 0.5, 0.2218], ["Si", 0.1667, 0.8333, 0.2218], ["Si", 0.0, 0.0, 0.2218], ["Si", 0.1667, 0.3333, 0.2218], ["Si", 0.3333, 0.6667, 0.2218], ["Si", 0.3333, 0.1667, 0.2218], ["Si", 0.5, 0.5, 0.2218], ["Si", 0.6667, 0.8333, 0.2218], ["Si", 0.5, 1.0, 0.2218], ["Si", 0.6667, 0.3333, 0.2218], ["Si", 0.8333, 0.6667, 0.2218], ["Si", 0.8333, 0.1667, 0.2218], ["C", 0.1667, 0.6667, 0.2357], ["C", 0.3333, 0.0, 0.2357], ["C", 0.1667, 0.1667, 0.2357], ["C", 0.3333, 0.5, 0.2357], ["C", 0.5, 0.8333, 0.2357], ["C", 0.5, 0.3333, 0.2357], ["C", 0.6667, 0.6667, 0.2357], ["C", 0.8333, 0.0, 0.2357], ["C", 0.6667, 0.1667, 0.2357], ["C", 0.8333, 0.5, 0.2357], ["C", 0.0, 0.8333, 0.2357], ["C", 0.0, 0.3333, 0.2357], ["H", 0.1667, 0.6667, 0.2592], ["H", 0.3333, 0.0, 0.2592], ["H", 0.1667, 0.1667, 0.2592], ["H", 0.3333, 0.5, 0.2592], ["H", 0.5, 0.8333, 0.2592], ["H", 0.5, 0.3333, 0.2592], ["H", 0.6667, 0.6667, 0.2592], ["H", 0.8333, 0.0, 0.2592], ["H", 0.6667, 0.1667, 0.2592], ["H", 0.8333, 0.5, 0.2592], ["H", 0.0, 0.8333, 0.2592], ["H", 0.0, 0.3333, 0.2592], ["N", 0.1513, 0.9463, 0.6956], ["Al", 0.01, 0.8516, 0.6605], ["N", 0.4613, 0.5998, 0.8648], ["O", 0.1088, 0.9386, 0.8385], ["O", 0.3579, 0.2684, 0.858], ["O", 0.9769, 0.0465, 0.7971], ["O", 0.3352, 0.0348, 0.9093], ["O", 0.0012, 0.6566, 0.6855], ["N", 0.5872, 0.7032, 0.6901], ["O", 0.3625, 0.4284, 0.9168], ["O", 0.4057, 0.9701, 0.8567], ["N", 0.6416, 0.1121, 0.9123], ["N", 0.4894, 0.7133, 0.8008], ["Al", 0.4981, 0.6503, 0.9439], ["Ta", 0.5825, 0.6525, 0.8308], ["Al", 0.274, 0.5892, 0.8716], ["O", 0.4022, 0.1477, 0.8088], ["O", 0.6366, 0.8326, 0.6386], ["Al", 0.8146, 0.5861, 0.8202], ["O", 0.4525, 0.1499, 0.6872], ["N", 0.1722, 0.3387, 0.9629], ["Al", 0.5941, 0.9435, 0.9388], ["O", 0.2047, 0.5901, 0.9064], ["O", 0.6832, 0.3531, 0.6395], ["Al", 0.4288, 0.5849, 0.7143], ["Al", 0.3364, 0.0437, 0.7747], ["Al", 0.8473, 0.5199, 0.6623], ["Ta", 0.3055, 0.7151, 0.8037], ["Ta", 0.6564, 0.7765, 0.8918], ["N", 0.5098, 0.7829, 0.9133], ["O", 0.3019, 0.5223, 0.6862], ["Al", 0.778, 0.392, 0.8722], ["Al", 0.8649, 0.6449, 0.8977], ["O", 0.8389, 0.7577, 0.8053], ["Al", 0.4978, 0.2989, 0.8347], ["O", 0.1235, 0.7123, 0.7394], ["O", 0.2531, 0.2502, 0.6965], ["Al", 0.6571, 0.515, 0.7256], ["O", 0.0139, 0.3106, 0.6935], ["Al", 0.1625, 0.6881, 0.6618], ["N", 0.8396, 0.6763, 0.6427], ["Al", 0.9701, 0.2554, 0.7283], ["O", 0.812, 0.1726, 0.965], ["Al", 0.9783, 0.1202, 0.9035], ["O", 0.9939, 0.9759, 0.9628], ["O", 0.0563, 0.3478, 0.8139], ["Ta", 0.9439, 0.95, 0.832], ["Al", 0.0831, 0.3829, 0.7771], ["N", 0.6926, 0.6451, 0.9132], ["Al", 0.1695, 0.3371, 0.6773], ["N", 0.9143, 0.3659, 0.8575], ["Al", 0.2934, 0.9861, 0.8325], ["Ta", 0.7521, 0.8819, 0.7107], ["O", 0.9768, 0.1079, 0.8622], ["Al", 0.4897, 0.09, 0.8857], ["O", 0.1751, 0.8516, 0.9633], ["O", 0.1715, 0.333, 0.6398], ["O", 0.8413, 0.5832, 0.8601], ["O", 0.9504, 0.3831, 0.7519], ["Al", 0.3095, 0.8084, 0.726], ["O", 0.0083, 0.4917, 0.9632], ["O", 0.825, 0.9506, 0.912], ["O", 0.2063, 0.569, 0.7771], ["Al", 0.6739, 0.6228, 0.6655], ["Al", 0.3537, 0.3992, 0.8782], ["O", 0.7063, 0.8026, 0.7522], ["Al", 0.3439, 0.986, 0.6621], ["O", 0.3718, 0.1705, 0.6395], ["O", 0.5181, 0.5051, 0.9634], ["N", 0.8358, 0.6125, 0.743], ["O", 0.8091, 0.1477, 0.6389], ["O", 0.5959, 0.2611, 0.8634], ["Al", 0.9651, 0.5593, 0.7595], ["N", 0.5051, 0.5064, 0.6429], ["O", 0.1421, 0.1391, 0.9172], ["Al", 0.44, 0.6296, 0.6587], ["O", 0.3198, 0.1705, 0.9626], ["Al", 0.5209, 0.6762, 0.7627], ["O", 0.3787, 0.9895, 0.7412], ["N", 0.0036, 0.8215, 0.9109], ["N", 0.6604, 0.8251, 0.9614], ["O", 0.9734, 0.2849, 0.9172], ["Al", 0.6939, 0.5088, 0.9438], ["Al", 0.6634, 0.0004, 0.6545], ["Ta", 0.1388, 0.4696, 0.9393], ["O", 0.1907, 0.3933, 0.869], ["O", 0.317, 0.6682, 0.639], ["N", 0.6102, 0.4904, 0.8213], ["O", 0.4991, 0.9851, 0.9644], ["Al", 0.0086, 0.7694, 0.7188], ["O", 0.6913, 0.9967, 0.692], ["Al", 0.8408, 0.7576, 0.7659], ["O", 0.2404, 0.1172, 0.7561], ["Ta", 0.7823, 0.2741, 0.9323], ["O", 0.8957, 0.0639, 0.7331], ["N", 0.8295, 0.6661, 0.9631], ["Ta", 0.1636, 0.9627, 0.9308], ["Al", 0.5248, 0.3189, 0.662], ["O", 0.0011, 0.9887, 0.6403], ["O", 0.3296, 0.633, 0.9624], ["N", 0.6718, 0.4681, 0.6873], ["Al", 0.0138, 0.4916, 0.828], ["O", 0.2833, 0.8867, 0.7982], ["N", 0.2107, 0.6381, 0.8386], ["Al", 0.837, 0.8251, 0.9438], ["O", 0.3127, 0.8164, 0.6867], ["O", 0.6736, 0.3411, 0.9631], ["Al", 0.0463, 0.0772, 0.7588], ["O", 0.8793, 0.8301, 0.6935], ["Ta", 0.2897, 0.1121, 0.713], ["Al", 0.0244, 0.2873, 0.8508], ["O", 0.9966, 0.8926, 0.7498], ["N", 0.9422, 0.5563, 0.7999], ["O", 0.5008, 0.9984, 0.6403], ["N", 0.7935, 0.449, 0.9127], ["N", 0.1745, 0.847, 0.6413], ["O", 0.4159, 0.7235, 0.7371], ["N", 0.7436, 0.8255, 0.8503], ["Al", 0.2745, 0.2794, 0.9408], ["O", 0.0045, 0.525, 0.6411], ["O", 0.108, 0.2681, 0.7546], ["N", 0.5021, 0.5179, 0.7424]]}, "definitions": "The barrier for holes is the channel's valence edge less the insulator's, and that for electrons is the insulator's conduction edge less the channel's. By our own rule, the glass's valence edge passes over one filled level for every 20 anions, which in oxides usually puts it 0.2 to 0.7 eV under the highest, and with nitrogen can put it further. Its conduction edge passes over up to as many empty levels that are spread over fewer than ten atoms.", "run_times": ["r²SCAN and HSE06 on the channel's crystal (8 atoms): 8 s on 16 vCPUs (Intel Xeon).", "melt, quench and vibrations of the glass with PET-MAD, 6 runs (124 atoms): 1,447 to 2,969 s each on 4 vCPUs (AMD EPYC, Intel Xeon).", "r²SCAN relaxation of the glass in the DFT code, 6 runs (124 atoms): 141 to 266 s each on 16 vCPUs (AMD EPYC, Intel Xeon).", "levels of the glass in the DFT code, once with HSE06 and twice with dielectric-dependent PBE0, 6 runs (124 atoms): 169 to 271 s each on 16 vCPUs (AMD EPYC).", "melt and quench of the insulator on the channel with PET-MAD, 10 runs (290 atoms): 763 to 2,553 s each on 16 vCPUs (AMD EPYC, Intel Xeon).", "r²SCAN relaxation of the stack in the DFT code, 10 runs (386 atoms): 167 to 504 s each on 16 vCPUs (AMD EPYC, Intel Xeon)."]}